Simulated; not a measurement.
{"formula": "Cu(O2)F", "space_group": "C222_1", "property": "optical response and colour of a metal", "method": {"name": "r²SCAN+rVV10", "program": "dft", "known_error": "In our tests on 21 metals, its reflectance near 633 nm missed the measured one by 4 percentage points in the median, but by 19 to 28 in copper, TiN and AuAl₂, and in an earlier test by 38 in VN."}, "notes": ["The spectrum is that of independent particles, without local fields or spin–orbit coupling. The free electrons' damping isn't calculated, but taken as 0.1 eV. The transitions between bands are smeared by 0.1 eV, and their lifetimes, which would smooth peaks and dips, are left out.", "The remaining notes are on the crystal's structure and ground state.", "r²SCAN+rVV10 puts Cu's and Ag's filled d levels too high, so such a compound's gap is typically 0.8 to 1.5 eV too narrow, and can close."], "caution": "Some of these results are doubtful; see the notes after them.", "values": {"unscreened_plasma_energy_of_free_electrons_eV": null, "polarisation_of_plasmon_and_onset": "none, as they are those of the mean ε", "lowest_plasmon_eV": null, "interband_onset_eV": null, "reflectance_percent": {"450 nm": 59, "550 nm": 55, "633 nm": 52, "650 nm": 51}, "permittivity_at_633_nm": {"ε1": -2.8, "ε2": 15}, "dip_in_reflectance": {"wavelength_nm": 690, "reflectance_percent": 49}, "interband_ε2": {"0.5 eV": 6.3, "0.75 eV": 13, "1 eV": 21, "1.25 eV": 22, "1.5 eV": 20, "2 eV": 15, "3 eV": 1.8, "5 eV": 0.27}, "plasmonic_quality_−ε1/ε2_at_633_nm": 0.18, "colour_CIELAB": {"L*": 79, "a*": 0, "b*": -4, "C*": 4}, "sunlight_absorbed_by_an_opaque_piece_percent": 48, "daylight_through_a_10_nm_film_percent": 46, "width_of_hyperbolic_range_eV": 0.14, "absorption_of_a_small_sphere_in_water_um2_per_um3": {"400 to 700 nm": 43, "700 to 1350 nm": 8.6}, "mean_interband_ε2_from_800_to_2500_nm": 17}, "structure": {"cell": {"a": 5.737, "b": 6.263, "c": 4.546}, "sites": [["Cu", "4b", 0, 0.2145, 0.25], ["O", "8c", 0.1361, 0.3974, 0.9781], ["F", "4a", 0.1224, 0, 0]], "relaxed_in": "r²SCAN+rVV10", "starting_structure": "a calculated one from the Open Quantum Materials Database"}, "ground_state": {"method": "r²SCAN+rVV10", "program": "dft", "energy_above_hull_meV_per_atom": 129, "magnetic_order": "none"}, "notes_on_the_results": {"notes": ["A reflectance is a flat surface's at normal incidence, and the colour is that of its mirror reflection in daylight. They and ε are means over polarisations. The film is free-standing, and the sunlight is AM1.5G. The sphere is far smaller than the wavelength, and a value for a range is a mean over photon energy. The dip is the lowest clear local minimum from 390 to 750 nm, and its place is only rough.", "The crystal is so anisotropic that the film is calculated from the whole tensor of ε, and not from its mean. The film's value is the daylight that passes through flat grains which are much wider than the wavelength, averaged over all their orientations, for unpolarised light that falls face on. A single crystal 10 nm thick would pass 34 to 59%, depending on its orientation. A film whose grains are far smaller than its thickness would pass 42%, by Bruggeman's effective medium. We haven't tested either model of the grains against a measured film, and grains of a size between them can give a value outside both.", "In this method it is a semimetal, whose few free carriers depend on how the Fermi level is smeared. Their plasma energy comes out about 1.1 eV (1.2 along a, 1.0 along b and 1.1 along c), which is too rough to count as a value, and the plasmon gets none either.", "Up to 8 eV, the mean ε₂ of the transitions between bands has local peaks of 23 at 1.3 eV and 1.3 at 7.6 eV. It is already over 1 at 0.3 eV, the lowest energy that is looked at, so no onset is given. But it falls under 1 higher up. Counting only energies below 5 eV, it stays there longest from 3.72 eV, and that stretch ends at 7.35 eV.", "At 633 nm, by axis, ε is 0.12 + 3.9i along a, 2.7 + 31i along b and −11 + 12i along c. Depending on the polarisation, it reflects 27% along a, 59% along b and 69% along c, a contrast of 42 points.", "Between 0.5 and 5 eV, a small sphere of it in water absorbs with its most prominent peak at 3.64 eV, where its cross-section for each volume is 137 μm² per μm³ and ε is −3.1 + 1.0i for the polarisation that absorbs most. The sphere's plasmon needs ε₁ near −3.5 and a small ε₂.", "From 4.30 eV to 4.44 eV the crystal is hyperbolic: ε₁ is negative for one polarisation and positive for another, and in both larger in size than ε₂. The loss matters least at 4.39 eV, where ε is 0.59 + 0.24i along a, −0.34 + 0.14i along b and 0.44 + 0.20i along c. Its lower end is set by the positive ε₁, and just beyond it ε is 0.21 + 0.22i along c. Its upper end is set by the negative ε₁, and just beyond it ε is −0.15 + 0.16i along b.", "r²SCAN+rVV10 puts the filled d bands of Cu too high, so any transitions from them begin too low, in a true metal by some tenths of an eV. Correlation, which makes the electrons of a narrow d band heavier, is left out, so the real plasma energies are probably lower.", "The remaining notes are on the crystal's structure and ground state.", "The crystal's relaxation began in space group P2_1 with 8 atoms in the primitive cell, and ended within 0.03 Å of the higher symmetry of space group C222_1.", "The crystal's strongest bonds, judged by their lengths, formed layers before its relaxation, and now form a three-dimensional network.", "Another structure of this formula, one from the Materials Project in space group Pmn2_1, lies 8 meV per atom below the crystal."]}, "run_times": {"this_property": ["r²SCAN+rVV10 single point with independent-particle optics (8 atoms, 700 k-points, 175-point k-mesh for the optics, 68 bands, k·p interpolation between the k-points): 38 s on 4 vCPUs (AMD EPYC)."]}}